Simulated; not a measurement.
{"formula": "LaCuOSe", "space_group": "P4/nmm", "property": "a calculation that gave no result", "of": "the paramagnet's gap, local moments and mass enhancement, from its d electrons' repulsion", "method": {"name": "DFT+DMFT, starting from the crystal as relaxed in r²SCAN", "program": "Quantum ESPRESSO 7.5", "settings": {"double_counting": "fixed", "bands": "pbesol", "kelvin": 600, "anion_u": true}, "in_general": "Dynamical mean-field theory solves open d shells' density–density repulsion by quantum Monte Carlo, without magnetic order, spin–orbit coupling or correlations between atoms. It starts from DFT, with a fixed U lowering anions' p levels. U is from linear response (±0.5 eV), and J 70% of the atom's. Gaps are mostly within 1 eV of measurement (Fe₂O₃'s is nearly doubled), γ within about threefold. Some Mott insulators stay metallic. This calculation starts from PBEsol's bands. In our tests its gaps on r²SCAN's and PBEsol's bands differed by up to about 0.8 eV, either way. On r²SCAN's its γ was lower in 9 of 10 metals, typically by 15%, and so further below measurement in 8. On r²SCAN's bands over a third of the high-spin oxides of Mn, Fe and Co didn't settle, and so got no values. On PBEsol's, the fluoride MnF₂'s gap is 2 to 4 eV too narrow. Quantum ESPRESSO gives the bands and U. TRIQS gives the orbitals and lattice sums, and w2dynamics the Monte Carlo, which TRIQS repeats. Our own scripts run the loop, fit the self-energy, and derive gaps, masses and γ."}, "notes": ["Its times may leave out other runs that it had begun."], "structure": {"origin_choice": 2, "cell": {"a": 4.057, "c": 8.815}, "sites": [["La", "2c", 0.25, 0.25, 0.3596], ["Cu", "2a", 0.75, 0.25, 0], ["O", "2b", 0.75, 0.25, 0.5], ["Se", "2c", 0.25, 0.25, 0.8331]], "relaxed_in": "r²SCAN", "starting_structure": "a measured one from the Crystallography Open Database"}, "notes_on_the_results": {"notes": ["In PBEsol without spin, the d shell of Cu has under 0.25 states in the nearest 1.5 eV of the filled bands or of the empty ones. That is this method's cut-off, so it finds no open shell to correlate."]}, "run_times": {"this_calculation": ["Quantum ESPRESSO, PBEsol ground state with its orbital projections (8 atoms): 20 s on 16 vCPUs (AMD EPYC)."]}}